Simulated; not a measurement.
{"formula": "LaYO3", "space_group": "P2_1/m", "property": "phonon spectrum", "method": {"name": "harmonic phonons by finite displacements in r²SCAN", "program": "The DFT code for the forces and phonopy 4.13 for the interpolation, with our own scripts for the force constants and sums", "known_error": "In our tests of r²SCAN on insulators without moments, the highest optical frequency at Γ, without any longitudinal shift, was typically 1.3% from the measured one (91 crystals) and the entropy at 298 K 1.2% (62), with nine in ten within about 6 and 4%, but one soft polar mode was 30% too low."}, "notes": ["The force constants are from frozen waves at 12 distinct wavevectors, on a superlattice that is at least 11 Å across.", "The LO–TO splitting is from Born charges and ε∞ found by perturbation theory with r²SCAN.", "The optical frequencies at Γ are without the shift of the longitudinal modes.", "The sums over the modes are given whether or not the crystal survives to each temperature, and leave out anharmonicity and thermal expansion.", "An instability between the calculated wavevectors could be missed, as could a weak one to a uniform strain.", "The Debye temperature is that of a Debye spectrum with the same mean frequency, and can lie far from the usual one, which rests on the sound waves.", "The dispersion's lines are in the reciprocal axes of the conventional cell, and run from Γ up to the wave that doubles the primitive cell. A point with * is interpolated, which is least sure for the lowest branches, and can make a real mode imaginary. At ζ = 0 the longitudinal modes have their shift for that direction.", "Wavevectors q are in the reciprocal axes of the conventional cell.", "The remaining notes are on the crystal's structure and ground state.", "The gap in r²SCAN is typically 20 to 30% too narrow, by our tests."], "caution": "The crystal's structure or ground state is in some doubt; see the notes after the results.", "structure": {"cell": {"a": 5.818, "b": 3.965, "c": 8.258, "beta": 100.87}, "sites": [["La", "2e", 0.2248, 0.25, 0.3928], ["Y", "2e", 0.3946, 0.25, 0.833], ["O", "2e", 0.0651, 0.25, 0.6587], ["O", "2e", 0.4341, 0.25, 0.1156], ["O", "2e", 0.5532, 0.25, 0.6183]], "relaxed_in": "r²SCAN", "starting_structure": "a calculated one from the Alexandria database"}, "values": {"has_imaginary_modes": false, "highest_frequency_cm-1": 614, "optical_frequencies_at_gamma_cm-1": [93, 114, 115, 125, 126, 158, 180, 196, 203, 209, 231, 231, 269, 301, 320, 332, 363, 382, 410, 414, 419, 436, 463, 482, 499, 575, 599], "highest_longitudinal_frequency_at_gamma_cm-1": 610, "frequencies_at_zone_boundary_cm-1": {"q = (0, 0, 1/2)": [29, 62, 72, 79, 96, 111, 126, 147, 157, 165, 195, 203, 215, 227, 250, 253, 303, 336, 341, 378, 400, 404, 428, 451, 458, 478, 507, 524, 601, 609], "q = (1/2, 0, 0)": [53, 62, 84, 99, 109, 113, 123, 146, 154, 161, 165, 198, 211, 230, 283, 290, 316, 336, 341, 379, 384, 397, 422, 424, 436, 481, 544, 550, 575, 585], "q = (1/2, 0, 1/2)": [56, 82, 87, 88, 107, 109, 123, 129, 160, 171, 192, 195, 214, 228, 265, 297, 303, 344, 352, 364, 382, 407, 419, 428, 451, 478, 548, 559, 571, 576], "q = (1/2, 1/2, 1/2)": [88, 88, 116, 116, 134, 134, 156, 156, 197, 197, 212, 212, 260, 260, 301, 301, 306, 306, 316, 316, 357, 357, 433, 433, 461, 461, 524, 524, 594, 594], "q = (0, 1/2, 1/2)": [92, 92, 116, 116, 129, 129, 143, 143, 203, 203, 229, 229, 240, 240, 263, 263, 304, 304, 318, 318, 353, 353, 432, 432, 463, 463, 535, 535, 600, 600], "q = (0, 1/2, 0)": [93, 93, 116, 116, 134, 134, 158, 158, 190, 190, 218, 218, 244, 244, 272, 272, 291, 291, 318, 318, 375, 375, 433, 433, 464, 464, 527, 527, 600, 600], "q = (1/2, 1/2, 0)": [95, 95, 98, 98, 137, 137, 161, 161, 192, 192, 225, 225, 267, 267, 281, 281, 304, 304, 314, 314, 377, 377, 438, 438, 461, 461, 513, 513, 595, 595]}, "dispersion_cm-1": {"(ζ, 0, 0)": {"ζ = 0": [0, 0, 0, 93, 114, 115, 125, 134, 158, 180, 196, 203, 231, 231, 254, 269, 301, 321, 332, 364, 382, 410, 419, 435, 463, 482, 499, 575, 578, 599], "ζ = 1/4*": [33, 38, 75, 99, 109, 110, 114, 148, 156, 162, 189, 196, 222, 230, 268, 279, 304, 333, 337, 371, 378, 409, 421, 436, 443, 481, 518, 569, 576, 593], "ζ = 1/2": [53, 62, 84, 99, 109, 113, 123, 146, 154, 161, 165, 198, 211, 230, 283, 290, 316, 336, 341, 379, 384, 397, 422, 424, 436, 481, 544, 550, 575, 585]}, "(0, ζ, 0)": {"ζ = 0": [0, 0, 0, 93, 114, 117, 125, 126, 158, 180, 203, 209, 220, 231, 231, 269, 301, 320, 363, 382, 402, 410, 414, 419, 463, 482, 499, 575, 588, 599], "ζ = 1/4": [57, 69, 90, 116, 121, 126, 137, 152, 180, 183, 203, 218, 222, 236, 263, 273, 283, 315, 347, 351, 359, 385, 421, 437, 458, 472, 527, 557, 583, 610], "ζ = 1/2": [93, 93, 116, 116, 134, 134, 158, 158, 190, 190, 218, 218, 244, 244, 272, 272, 291, 291, 318, 318, 375, 375, 433, 433, 464, 464, 527, 527, 600, 600]}, "(0, 0, ζ)": {"ζ = 0": [0, 0, 0, 93, 114, 115, 125, 135, 158, 190, 196, 203, 210, 231, 231, 269, 301, 332, 341, 382, 410, 411, 419, 435, 463, 482, 498, 530, 599, 610], "ζ = 1/4*": [19, 36, 57, 83, 98, 120, 123, 151, 158, 169, 199, 200, 213, 229, 241, 262, 302, 334, 342, 379, 403, 410, 421, 444, 461, 480, 502, 527, 600, 610], "ζ = 1/2": [29, 62, 72, 79, 96, 111, 126, 147, 157, 165, 195, 203, 215, 227, 250, 253, 303, 336, 341, 378, 400, 404, 428, 451, 458, 478, 507, 524, 601, 609]}}, "density_of_states": {"bin_width_cm-1": 40, "percent_of_modes": [1, 4, 12, 11, 8, 8, 8, 9, 7, 6, 7, 7, 1, 6, 5, 2]}, "mean_frequency_cm-1": 292, "mean_frequency_by_element_cm-1": {"La": 137, "Y": 208, "O": 372}, "debye_temperature_of_the_mean_frequency_K": 561, "widest_gap_cm-1": 16, "branch_groups": [{"branches": 26, "range_cm-1": [0, 482], "kinetic_energy_percent": {"O": 55, "La": 23, "Y": 22}}, {"branches": 4, "range_cm-1": [498, 614], "kinetic_energy_percent": {"O": 94}}], "zero_point_energy_meV_per_atom": 54.4, "vibrational_free_energy_meV_per_atom": {"50 K": 54, "100 K": 52, "200 K": 41, "298 K": 21, "600 K": -78, "1000 K": -267}, "vibrational_entropy_J_per_K_mol_atoms": {"50 K": 1.7, "100 K": 6.2, "200 K": 15.5, "298 K": 23.1, "600 K": 38.8, "1000 K": 51.1}, "isochoric_heat_capacity_J_per_K_mol_atoms": {"50 K": 3.8, "100 K": 9.6, "200 K": 17.2, "298 K": 20.6, "600 K": 23.7, "1000 K": 24.5}, "isochoric_specific_heat_at_298_K_J_per_g_K": 0.374, "mean_on_site_force_constant_N_per_m": {"La": 196, "Y": 295, "O": 148}, "rms_displacement_along_one_axis_at_298_K_Å": {"La": 0.075, "Y": 0.072, "O": 0.091}, "rms_displacement_along_one_axis_at_0_K_Å": {"La": 0.033, "Y": 0.035, "O": 0.059}, "rms_displacement_by_axis_at_298_K_Å": {"La": {"a": 0.074, "b": 0.068, "c": 0.082}, "Y": {"a": 0.079, "b": 0.069, "c": 0.069}, "O": {"a": 0.096, "b": 0.088, "c": 0.09}}}, "ground_state": {"method": "r²SCAN", "program": "dft", "energy_above_hull_meV_per_atom": 97, "magnetic_order": "none"}, "notes_on_the_results": {"notes": ["The zone's boundary is listed only where a wave doubles the cell. The softest mode there has 62% of its kinetic energy on La, 23% on Y and 16% on O, and moves the atoms mostly along a.", "The remaining notes are on the crystal's structure and ground state.", "Another structure of this formula, one from the Materials Project in space group Pnma, lies 81 meV per atom below the crystal."]}, "run_times": {"this_property": ["r²SCAN single point, 21 runs (10 atoms, 96 k-points): 19 to 29 s each on 4 vCPUs (AMD EPYC), summing to 9.2 min.", "r²SCAN single point, 94 runs: from 9 s (20 atoms, 48 k-points) to 46 s (40 atoms, 24 k-points) on 16 vCPUs (AMD EPYC), summing to 29 min.", "r²SCAN DFPT permittivity and Born charges with their ground state (10 atoms, 48 k-points, further k-points of its own for the field's response): 15 s on 16 vCPUs (AMD EPYC).", "phonopy, phonon spectrum and thermal properties from given force constants (10 atoms): 3 s on 4 vCPUs (AMD EPYC).", "phonopy, phonon density of states from given force constants (10 atoms): 2 s on 4 vCPUs (AMD EPYC).", "phonopy, phonon dispersion from given force constants (10 atoms): 2 s on 4 vCPUs (AMD EPYC).", "Together these used 8.3 vCPU-hours."]}}